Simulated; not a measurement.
{"formula": "Sr2Zn4Ge3Si", "space_group": "P-4m2", "property": "optical response and colour of a metal", "method": {"name": "r²SCAN", "program": "dft", "known_error": "In our tests on 21 metals, its reflectance near 633 nm missed the measured one by 4 percentage points in the median, but by 19 to 28 in copper, TiN and AuAl₂, and in an earlier test by 38 in VN."}, "notes": ["The spectrum is that of independent particles, without local fields or spin–orbit coupling. The free electrons' damping isn't calculated, but taken as 0.1 eV. The transitions between bands are smeared by 0.1 eV, and their lifetimes, which would smooth peaks and dips, are left out.", "A reflectance is a flat surface's at normal incidence, and the colour is that of its mirror reflection in daylight. They and ε are means over polarisations. The film is free-standing and has that mean ε, and the sunlight is AM1.5G. The sphere is far smaller than the wavelength, and a value for a range is a mean over photon energy. The dip is the lowest clear local minimum from 390 to 750 nm, and its place is only rough.", "The lowest plasmon is taken as the first energy at which ε₁ rises through zero with an ε₂ under 2, or under 5 if that zero is sharp. The strongest peak of energy loss can lie far higher. Over 8 eV ε₁ often grazes zero, so the plasmon can be many eV wide, and another zero could have counted. Its energy hasn't been tested against measurement."], "values": {"unscreened_plasma_energy_of_free_electrons_eV": 4.94, "least_unscreened_plasma_energy_over_polarisations_eV": 1.68, "polarisation_of_plasmon_and_onset": "across c", "lowest_plasmon_eV": 13.66, "interband_onset_eV": null, "reflectance_percent": {"450 nm": 56, "550 nm": 48, "633 nm": 43, "650 nm": 43}, "permittivity_at_633_nm": {"ε1": 14, "ε2": 16}, "dip_in_reflectance": {"wavelength_nm": 710, "reflectance_percent": 41}, "interband_ε2": {"0.5 eV": 37, "0.75 eV": 19, "1 eV": 13, "1.25 eV": 7.1, "1.5 eV": 6.6, "2 eV": 17, "3 eV": 21, "5 eV": 7.2}, "colour_CIELAB": {"L*": 75, "a*": -1, "b*": -7, "C*": 8}, "sunlight_absorbed_by_an_opaque_piece_percent": 45, "daylight_through_a_10_nm_film_percent": 21, "width_of_hyperbolic_range_eV": 0.53, "absorption_of_a_small_sphere_in_water_um2_per_um3": {"400 to 700 nm": 10, "700 to 1350 nm": 7.2}, "mean_interband_ε2_from_800_to_2500_nm": 14}, "structure": {"cell": {"a": 4.324, "c": 10.63}, "sites": [["Sr", "2g", 0, 0.5, 0.2505], ["Zn", "1a", 0, 0, 0], ["Zn", "1b", 0.5, 0.5, 0], ["Zn", "2g", 0, 0.5, 0.6304], ["Ge", "1c", 0.5, 0.5, 0.5], ["Ge", "2g", 0, 0.5, 0.8652], ["Si", "1d", 0, 0, 0.5]], "relaxed_in": "r²SCAN", "starting_structure": "a calculated one from the Alexandria database"}, "ground_state": {"method": "r²SCAN", "program": "dft", "energy_above_hull_meV_per_atom": 20, "magnetic_order": "none"}, "notes_on_the_results": {"notes": ["The free electrons' plasma energy is 4.94 eV (5.9 across c and 1.7 along c). The plasmon is given for light polarised across c, where the crystal conducts best. That polarisation's ε₁ first rises through zero at 1.66 eV, but with an ε₂ of 8.8 that is too damped to count as a plasmon. The lowest zero that is sharp, or has little loss, is the plasmon at 13.66 eV.", "Up to 8 eV, the mean ε₂ of the transitions between bands has a local peak of 25 at 2.6 eV. For light polarised across c, the ε₂ of the transitions between bands is already over 1 at 0.3 eV, the lowest energy that is looked at, so no onset is given. A clear window, in which it stays under 1 just above the plasmon, is looked for only where the plasmon lies under 5 eV.", "At 633 nm, by axis, ε is 6.2 + 11i across c and 31 + 27i along c. Depending on the polarisation, it reflects 37% across c and 55% along c, a contrast of 18 points.", "Between 0.5 and 5 eV, a small sphere of it in water absorbs with its most prominent peak at 1.57 eV, where its cross-section for each volume is 13 μm² per μm³ and ε is −2.2 + 8.9i for the polarisation that absorbs most. By 5 eV that cross-section has risen further, to 68. The sphere's plasmon needs ε₁ near −3.5 and a small ε₂.", "From 0.85 eV to 1.38 eV the crystal is hyperbolic: ε₁ is negative for one polarisation and positive for another, and in both larger in size than ε₂. The loss matters least at 1.12 eV, where ε is −23 + 14i across c and 15 + 4.7i along c. Its lower end is set by the positive ε₁, and just beyond it ε is 9.1 + 9.3i along c. Its upper end is set by the negative ε₁, and just beyond it ε is −8.3 + 8.6i across c."]}, "run_times": {"this_property": ["r²SCAN single point with independent-particle optics (10 atoms, 294 k-points, 147-point k-mesh for the optics, 126 bands, k·p interpolation between the k-points): 97 s on 4 vCPUs (AMD EPYC)."]}}